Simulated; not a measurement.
{"fragment": "CH3", "formula": "CH3", "covered_by": "Al*, 16 in the cell, or 14.9 a nm²", "face": "RuAl(100)", "about": "Part of a network of reactions for the thermal atomic layer deposition of RuAl on itself. The slab was cut from the crystal at rev-vdW-DF2's lattice (a = 2.993 Å), and is 8.8 Å thick, with its lowest 57% of atoms held and Al outermost. In rev-vdW-DF2 it had the lowest surface energy of 8 endings of 5 low-index faces that aren't polar, each in its smallest cell, at chemical potentials midway between those of the film's equilibria with its two neighbouring solids. In rev-vdW-DF2's tests of this slab with Cl, CO and an adatom, a finer k-mesh than the energies' moved an energy of adsorption by up to 0.02 eV (0.9%), a wider cell (where the site was the same) by 0.02 eV (0.9%), and more held layers by 0.02 eV (1.2%), where the percentages are of those energies' mean size.", "method": "Plane-wave PAW DFT in our DFT code. rev-vdW-DF2 made the structures and vibrations, from starts that learned potentials proposed, and r²SCAN+rVV10, optB88-vdW and RPBE are single points on those structures. optB88-vdW is close kin to rev-vdW-DF2, so their agreement shows little. RPBE has no dispersion, so it binds large fragments too weakly, to the slab and to each other. A star marks what is adsorbed. Energies are electronic, with no zero-point energy unless they say so. PET-MAD ran with D3 dispersion. The slab is Al48Ru36, with its lowest 48 atoms held, in a cell of 1.07 nm² by 27.5 Å, with a dipole correction. Its k-mesh is 2×2 shifted for structures and 3×3 for energies, which are extrapolated from a Gaussian smearing of 0.2 eV. Each energy had a search for lower electronic states. rev-vdW-DF2's also tested for a magnet, and the other methods have spin only where it found one. In a bond or a structure the slab's atoms are marked (s) and the layer's (l), and z is from the slab's highest atom under the layer alone. Atoms count as bonded within 1.22 times the sum of their covalent radii plus 0.1 Å, and hollows of different stacking aren't told apart. Wavenumbers are with the slab held still, so by the reduced mass the stretch of a bond to one of its atoms is too low, by up to about half where that atom is much the lighter. The layer is held still too, so the stretch of a heavy atom's bond to one of its light atoms can be several times too low. The layer serves as the surface. Its atoms stay near their places in the lowest arrangement found in which all touch the slab, and none of the slab's moves by over about 1.8 Å. Each energy is taken against that layer alone. Whatever the equation names is added to the whole layer. Whether such a layer would form, or last at a process's temperature, isn't tested here.", "the_layer_alone_in_rev-vdW-DF2": {"copies_by_their_bonds": {"Al to 4 Al and 1 Ru": 8, "Al to 4 Al": 4, "no bond to the slab": 4}, "contacts_of_bonding_length_between_copies": {"Al–Al": 40}}, "known_errors": ["Against 9 binding energies of H, O and small molecules on Ru, Rh and Ir, derived from measurements, the mean absolute error was 0.33 eV (29% of the mean size) in rev-vdW-DF2, 0.49 (43%) in r²SCAN+rVV10, 0.33 (29%) in optB88-vdW and 0.29 (25%) in RPBE. In rev-vdW-DF2, all of them were too strong. RPBE's error is mostly that of NH₃ and two alkanes, which it binds too weakly or not at all. In rev-vdW-DF2, 7 differences between them of over 0.2 eV (0.61 on average) were 25% off, and 100% had the right sign. So rev-vdW-DF2 missed our pass mark (0.2 eV and 25%, with differences under 50% off and 85% right in sign). Trends between faces are barely tested. No measured case had a halogen, a precursor or a large ligand, or was on Mo or a compound.", "That check is of clean faces. Among spectators only two values were checked, water's binding among O on Ru and CO's barrier to burning among O on Rh (with 0.44 of a layer, against the measured 0.5), and the mean absolute error was 0.18 eV (20% of the mean size) in rev-vdW-DF2, 0.33 (37%) in r²SCAN+rVV10, 0.18 (21%) in optB88-vdW and 0.27 (30%) in RPBE. These are too few for a pass.", "A lower arrangement may exist. A fragment that is no step's reactant has seldom had such a start.", "Of 161 random states and tops on covered faces, a search twice as long from another seed found one lower by over 0.1 eV for 29 (18%), by 1.12 eV at most, and only a higher one for 25. It found one for 1 of the 2 that had none.", "In 14 random cases with no spin in the narrower cells, VASP's r²SCAN+rVV10 gave the saddles' heights over their two ends within 0.008 eV of this program's on average (1.0% of their mean size), and 0.04 eV at worst."], "search": "The learned potential PET-MAD relaxed 32 starts, and then 16 changes to the lowest. Another learned potential relaxed the lowest again, with more starts. DFT relaxed 1 of the proposed structures.", "reaction": "CH3(g) → CH3*", "its_energy_eV": {"covered": {"rev-vdW-DF2": -2.42, "r²SCAN+rVV10": -2.42, "optB88-vdW": -2.41, "RPBE": -2.07, "range": "0.35 eV, 15% of their mean size (0.01 eV without RPBE)", "signs": "agree"}, "clean": {"rev-vdW-DF2": -2.35, "r²SCAN+rVV10": -2.12, "optB88-vdW": -2.38, "RPBE": -2.03}}, "rise_from_the_clean_face_eV": {"rev-vdW-DF2": -0.07, "r²SCAN+rVV10": -0.3, "optB88-vdW": -0.03, "RPBE": -0.04, "range": "0.27 eV, 245% of their mean size (0.27 eV without RPBE)", "signs": "too near zero to tell"}, "in_rev-vdW-DF2": {"bonded": "C to 1 Al", "bonded_on_the_clean_face": "C to 1 Al", "bonds_to_the_slab_Å": {"C1–Al(l)": [1.98]}, "own_bonds_Å": {"C1–H2": 1.1, "C1–H3": 1.1, "C1–H4": 1.1}, "bader_charge_e": -0.69, "bader_charges_e": {"C1": -0.7, "H2": 0.0, "H3": 0.0, "H4": -0.0}, "work_function_eV": {"the_layer_alone": 4.3, "with_it": 4.32}, "structure_Å": "C1 0.00 0.00 5.21; H2 1.04 0.02 5.58; H3 -0.51 0.91 5.57; H4 -0.51 -0.88 5.64; Al(l) -0.03 -0.06 3.23"}, "doubts": ["Some of these results are doubtful; see the notes after them."], "notes_on_the_results": {"doubts": ["The layer itself may not last. In rev-vdW-DF2 a structure of it in which a copy rose out of contact with the slab lay 0.46 eV lower, and was set aside."]}, "run_times": ["a search for a fragment's layers with the learned potential PET-MAD (108 atoms): 731 s on 16 vCPUs (AMD EPYC).", "anneals by molecular dynamics, and relaxations with a learned potential, and not DFT (100 atoms): 118 s on one shared H100.", "relaxations with a learned potential, and not DFT, 2 runs (100 to 104 atoms): 1 to 11 s each on one shared H100.", "rev-vdW-DF2 relaxation of a slab in our DFT code, 5 runs (100 to 104 atoms): 37 to 282 s each on 16 vCPUs (AMD EPYC, Intel Xeon).", "rev-vdW-DF2 single point on a slab in our DFT code, with a search for lower electronic states, 4 runs (100 to 104 atoms): 85 to 340 s each on 16 vCPUs (AMD EPYC, Intel Xeon).", "a search for a fragment's poses with the learned potential PET-MAD (104 atoms): 114 s on 16 vCPUs (AMD EPYC).", "r²SCAN+rVV10 single point on a slab in our DFT code, with a search for lower electronic states, 2 runs (100 to 104 atoms): 167 to 182 s each on 16 vCPUs (Intel Xeon).", "optB88-vdW single point on a slab in our DFT code, with a search for lower electronic states, 2 runs (100 to 104 atoms): 37 to 60 s each on 16 vCPUs (AMD EPYC).", "RPBE single point on a slab in our DFT code, with a search for lower electronic states, 2 runs (100 to 104 atoms): 43 to 67 s each on 16 vCPUs (Intel Xeon).", "rev-vdW-DF2 force constants of an adsorbate by finite differences in our DFT code (104 atoms): 948 s on 16 vCPUs (Intel Xeon)."]}